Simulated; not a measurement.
{"formula": "Cs2BeSnSe4", "space_group": "Fddd", "property": "relaxed structure and formation energy", "method": {"name": "r²SCAN+rVV10", "program": "dft"}, "notes": ["A learned potential took the relaxation's first steps, and DFT finished it. No distortion of lower symmetry was looked for, except any that an order of spins or orbitals brings, so the crystal may be unstable against one.", "The values with spin–orbit coupling rest on a further run, with no atom moved. All the others leave it out.", "The hull is built from a list of measured and predicted phases of these elements, in the same method. Most of those were relaxed by a learned potential and then loosely by DFT, which in a few left the potential's cell as it was.", "The formation energy is relative to bcc Cs, hcp Be, grey Sn and trigonal Se.", "Our list of phases has no other structure of this formula, so none was compared.", "The gap in r²SCAN+rVV10 is typically 20 to 30% too narrow, by our tests."], "structure": {"origin_choice": 2, "cell": {"a": 6.109, "b": 13.964, "c": 24.954}, "sites": [["Cs", "16g", 0.125, 0.125, 0.4455], ["Be", "8a", 0.125, 0.125, 0.125], ["Sn", "8b", 0.125, 0.125, 0.625], ["Se", "32h", 0.0998, 0.2833, 0.3209]], "relaxed_in": "r²SCAN+rVV10", "before_relaxation": {"source": "a calculated one from the Alexandria database", "space_group": "Fddd", "origin_choice": 2, "cell": {"a": 6.181, "b": 14.774, "c": 25.555}, "sites": [["Cs", "16g", 0.125, 0.125, 0.4452], ["Be", "8a", 0.125, 0.125, 0.125], ["Sn", "8b", 0.125, 0.125, 0.625], ["Se", "32h", 0.0977, 0.2865, 0.3226]]}}, "values": {"formation_energy_eV_per_atom": -1.041, "energy_above_hull_meV_per_atom": 28, "cohesive_energy_eV_per_atom": 3.51, "band_gap_eV": 2.3, "gap_is_direct": true, "least_direct_gap_eV": 2.3, "density_g_per_cm3": 4.43, "volume_Å3_per_atom": 33.26, "magnetic_order": "none", "formation_energy_with_spin_orbit_eV_per_atom": -1.04, "band_gap_with_spin_orbit_eV": 2.31, "least_direct_gap_with_spin_orbit_eV": 2.31, "dimensions_of_bonding": 3, "is_polar": false, "nearest_neighbours_Å": {"Be–Se": 2.31, "Sn–Se": 2.51, "Cs–Se": 3.67}, "neighbours": {"Cs": "8 Se at 3.67 to 3.92 Å", "Be": "4 Se at 2.31 Å [BeSe₄ tetrahedron]", "Sn": "4 Se at 2.51 Å [SnSe₄ tetrahedron, angles 96 to 119°]", "Se": "1 Be at 2.31 Å, 1 Sn at 2.51 Å and 4 Cs at 3.67 to 3.92 Å"}, "shortest_distances_of_other_pairs_Å": {"Be–Sn": 3.05}, "lowest_mixture_of_other_formulas": [{"formula": "Cs2SnSe3", "space_group": "C2/m", "share_of_atoms": 0.75, "formation_energy_eV_per_atom": -1.111, "structure_is_from": "the Materials Project"}, {"formula": "BeSe", "space_group": "F-43m", "share_of_atoms": 0.25, "formation_energy_eV_per_atom": -0.943, "structure_is_from": "the Materials Project"}], "energy_above_that_mixture_meV_per_atom": 28}, "notes_on_the_results": {"notes": ["Through its 4 Se, Be shares edges with 2 Sn. Through its 4 Se, Sn shares edges with 2 Be. That count leaves out Cs.", "No moments survive from a start with parallel spins.", "The band gap is direct, at Γ."], "on_the_method": {"known_error": "On compounds with a large volume per atom in our tests, it missed measured formation enthalpies by 0.06 eV per atom and volumes by 1.7% on average. Its competing phases and elements may have used any of our builds. Put on one zero, their energies agreed within 0.13 meV per atom in nine of ten, but about one magnetic run in fifty ended in another state."}}, "run_times": {"relaxation_and_ground_state": ["The learned potential PET-MAD, first guess at the structure, which DFT may not use (16 atoms): 15 s on 4 vCPUs (Intel Xeon).", "r²SCAN+rVV10 single point, 2 runs (16 atoms): 14 s (15 k-points) and 34 s (20 k-points, spin-polarised) on 4 vCPUs (Intel Xeon).", "r²SCAN+rVV10 single point (16 atoms, 80 k-points): 17 s on 16 vCPUs (Intel Xeon).", "r²SCAN+rVV10 relaxation (16 atoms, 20 k-points, 6 steps): 7 s on 16 vCPUs (AMD EPYC).", "r²SCAN+rVV10 single point with band energies (16 atoms, 20 k-points, bands at 45 k-points): 20 s on 16 vCPUs (Intel Xeon).", "r²SCAN+rVV10 single point with band energies (16 atoms, 20 k-points, bands at 4 k-points): 17 s on 4 vCPUs (Intel Xeon).", "r²SCAN+rVV10+SOC single point with band energies (16 atoms, 15 k-points, bands at 10 k-points): 30 s on 16 vCPUs (Intel Xeon).", "Together these used 25 vCPU-minutes."]}}